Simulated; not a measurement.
{"formula": "Sc5HfCu6", "space_group": "Cmmm", "property": "relaxed structure and formation energy", "method": {"name": "r²SCAN", "program": "dft", "known_error": "On alloys and other crystals with few anions or none in our tests, it missed measured formation enthalpies by 0.05 eV per atom and volumes by 1.5% on average. Its competing phases and elements may have used any of our builds. Put on one zero, their energies agreed within 0.13 meV per atom in nine of ten, but about one magnetic run in fifty ended in another state."}, "notes": ["A learned potential took the relaxation's first steps, and DFT finished it. No distortion of lower symmetry was looked for, except any that an order of spins or orbitals brings, so the crystal may be unstable against one.", "The values with spin–orbit coupling rest on a further run, with no atom moved. All the others leave it out.", "The hull is built from a list of measured and predicted phases of these elements, in the same method. Most of those were relaxed by a learned potential and then loosely by DFT, which in a few left the potential's cell as it was.", "In our tests the cohesive energies of 22 transition metals missed by 0.4 eV per atom on average, and a compound carries its elements' errors in proportion.", "The states at the Fermi level are averaged over about 0.1 eV.", "A label such as Sc1 counts that element's sites, in the structure's order.", "The formation energy is relative to hcp Sc (ferromagnetic in r²SCAN, unlike the real metal; the moments lower that metal by about 40 meV per Sc atom), hcp Hf and fcc Cu.", "Our list of phases has no other structure of this formula, so none was compared."], "values": {"formation_energy_eV_per_atom": -0.241, "energy_above_hull_meV_per_atom": 13, "cohesive_energy_eV_per_atom": 4.4, "band_gap_eV": 0.0, "states_at_fermi_level_per_eV_per_atom": 0.59, "unenhanced_sommerfeld_coefficient_mJ_per_K2_per_mol_of_atoms": 1.38, "density_g_per_cm3": 6.41, "volume_Å3_per_atom": 16.94, "magnetic_order": "none", "formation_energy_with_spin_orbit_eV_per_atom": -0.242, "band_gap_with_spin_orbit_eV": 0.0, "states_at_fermi_level_with_spin_orbit_per_eV_per_atom": 0.59, "dimensions_of_bonding": 3, "is_polar": false, "nearest_neighbours_Å": {"Hf–Cu": 2.74, "Sc–Cu": 2.76}, "neighbours": {"Sc1": "8 Cu (4 at 2.78 and 4 at 2.87 Å), 4 Sc at 3.24 Å and 2 Hf at 3.24 Å", "Sc2": "8 Cu (4 at 2.82, 2 at 2.86 and 2 at 2.87 Å) and 6 Sc (2 at 3.22 and 4 at 3.24 Å)", "Sc3": "8 Cu (2 at 2.76, 4 at 2.79 and 2 at 2.81 Å), 4 Sc (2 at 3.19 and 2 at 3.24 Å) and 2 Hf at 3.25 Å", "Hf": "8 Cu at 2.74 Å and 6 Sc (2 at 3.24 and 4 at 3.25 Å)", "Cu1": "2 Hf at 2.74 Å, 6 Sc (2 at 2.76 and 4 at 2.87 Å) and 5 Cu (1 at 3.03 and 4 at 3.20 Å)", "Cu2": "1 Hf at 2.74 Å, 7 Sc at 2.78 to 2.86 Å and 6 Cu at 3.19 to 3.31 Å"}, "lowest_mixture_of_other_formulas": [{"formula": "ScCu", "space_group": "Pm-3m", "share_of_atoms": 0.833, "formation_energy_eV_per_atom": -0.27, "structure_is_from": "the Materials Project"}, {"formula": "Hf7Cu10", "space_group": "Cmce", "share_of_atoms": 0.109, "formation_energy_eV_per_atom": -0.19, "structure_is_from": "the Materials Project"}, {"formula": "Hf2Cu", "space_group": "I4/mmm", "share_of_atoms": 0.058, "formation_energy_eV_per_atom": -0.153, "structure_is_from": "the Materials Project"}], "energy_above_that_mixture_meV_per_atom": 13}, "structure": {"cell": {"a": 4.571, "b": 13.713, "c": 6.486}, "sites": [["Sc", "2a", 0, 0, 0], ["Sc", "4i", 0, 0.3328, 0], ["Sc", "4j", 0, 0.3314, 0.5], ["Hf", "2d", 0, 0, 0.5], ["Cu", "4l", 0, 0.5, 0.2666], ["Cu", "8n", 0, 0.1629, 0.2544]], "relaxed_in": "r²SCAN", "before_relaxation": {"source": "a calculated one from the Alexandria database", "space_group": "Cmmm", "cell": {"a": 4.624, "b": 13.837, "c": 6.474}, "sites": [["Sc", "2a", 0, 0, 0], ["Sc", "4i", 0, 0.333, 0], ["Sc", "4j", 0, 0.3317, 0.5], ["Hf", "2d", 0, 0, 0.5], ["Cu", "4l", 0, 0.5, 0.264], ["Cu", "8n", 0, 0.1636, 0.253]]}}, "notes_on_the_results": {"notes": ["The relaxed crystal is itself among the listed phases, one from Alexandria.", "No lower state came from starting with parallel spins."]}, "run_times": {"relaxation_and_ground_state": ["The learned potential PET-MAD, first guess at the structure, which DFT may not use (12 atoms): 17 s on 4 vCPUs (Intel Xeon).", "r²SCAN single point, 5 runs (12 atoms): from 21 s (48 k-points, spin-polarised) to 65 s (432 k-points) on 4 vCPUs, summing to 3.1 min.", "r²SCAN relaxation, 2 runs (12 atoms): 14 s (192 k-points, 5 steps) and 19 s (432 k-points, 4 steps) on 16 vCPUs (AMD EPYC).", "r²SCAN single point with band energies (12 atoms, 216 k-points, bands at 214 k-points): 16 s on 16 vCPUs (AMD EPYC).", "r²SCAN single point with density of states (12 atoms, 135 k-points, 1,080-point k-mesh for the density of states): 13 s on 16 vCPUs (AMD EPYC).", "r²SCAN+SOC single point with density of states (12 atoms, 135 k-points, 1,080-point k-mesh for the density of states): 47 s on 16 vCPUs (AMD EPYC).", "Together these used 42 vCPU-minutes."]}}